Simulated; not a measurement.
{"series": "MoO3* → MoO2* + O*, on the clean faces of conductors", "what_changes": "the face", "about": "These values are gathered from the members' own records, and the series may have further members that aren't given here. A pair of members is compared in the methods that have both. The methods disagree on it if two put it in opposite orders, each by more than any stated margin, and it's otherwise too close to tell if one is within that margin. Signs are counted likewise. A percentage is null where the mean size is within the margin. Agreement between methods doesn't show that they're right.", "quantities": [{"quantity": "the reaction's energy, in eV", "methods_and_checks": ["Plane-wave PAW DFT. rev-vdW-DF2 made the structures and vibrations, from starts that learned potentials proposed, and r²SCAN+rVV10, optB88-vdW and RPBE are single points on those structures. optB88-vdW is close kin to rev-vdW-DF2, so their agreement shows little, and RPBE has no dispersion, so it binds large fragments too weakly. A star marks what is adsorbed. Each fragment is alone in its cell on a clean face, where a film that grows is crowded and rough. Energies are electronic, with no zero-point energy unless they say so. Against 9 binding energies of H, O and small molecules on Ru, Rh and Ir, derived from measurements, the mean absolute error was 0.33 eV (29% of the mean size) in rev-vdW-DF2, 0.49 (43%) in r²SCAN+rVV10, 0.33 (29%) in optB88-vdW and 0.29 (25%) in RPBE. In rev-vdW-DF2, all of them were too strong. RPBE's error is mostly that of NH₃ and two alkanes, which it binds too weakly or not at all. In rev-vdW-DF2, 7 differences between them of over 0.2 eV (0.61 on average) were 25% off, and 100% had the right sign. So rev-vdW-DF2 missed our pass mark (0.2 eV and 25%, with differences under 50% off and 85% right in sign). Trends between faces are barely tested. No measured case had a halogen, a precursor or a large ligand, or was on Mo or a compound. In all 26 whole reactions that were checked against tabulated enthalpies (of metal halides, carbonyls and RuO₄), all four methods put the way from the gaseous precursor to the film too far uphill, by a mean 1.6 to 1.9 eV a molecule (47% to 57% of the mean size). Their spread doesn't show this error, and how it's shared among the steps is unknown."], "members": [{"member": "Mo(110)", "rev-vdW-DF2": -0.8, "r²SCAN+rVV10": -0.9, "optB88-vdW": -0.78, "RPBE": -0.7}, {"member": "Mo(111)", "rev-vdW-DF2": 0.24, "r²SCAN+rVV10": 0.2, "optB88-vdW": 0.38, "RPBE": 0.85}, {"member": "Mo(321)", "rev-vdW-DF2": -0.92, "r²SCAN+rVV10": -1.06, "optB88-vdW": -0.85, "RPBE": -0.69}], "agreement": {"margin": 0.05, "all methods but RPBE": {"on_each_member's_sign": {"agree": 3, "disagree": 0}, "on_each_pair's_order": {"agree": 3, "disagree": 0}}, "all methods": {"on_each_member's_sign": {"agree": 3, "disagree": 0}, "on_each_pair's_order": {"agree": 2, "disagree": 0, "too_close_to_tell": 1}}, "r²SCAN+rVV10 against rev-vdW-DF2": {"on_each_member's_sign": {"agree": 3, "disagree": 0}, "on_each_pair's_order": {"agree": 3, "disagree": 0}, "mean_difference": -0.0933, "mean_absolute_difference_as_percent_of_the_mean_size": 14.3, "mean_absolute_difference_in_changes_between_members_as_percent_of_their_mean_size": 8.6}, "optB88-vdW against rev-vdW-DF2": {"on_each_member's_sign": {"agree": 3, "disagree": 0}, "on_each_pair's_order": {"agree": 3, "disagree": 0}, "mean_difference": 0.0767, "mean_absolute_difference_as_percent_of_the_mean_size": 11.7, "mean_absolute_difference_in_changes_between_members_as_percent_of_their_mean_size": 10.3}, "RPBE against rev-vdW-DF2": {"on_each_member's_sign": {"agree": 3, "disagree": 0}, "on_each_pair's_order": {"agree": 2, "disagree": 0, "too_close_to_tell": 1}, "mean_difference": 0.313, "mean_absolute_difference_as_percent_of_the_mean_size": 48.0, "mean_absolute_difference_in_changes_between_members_as_percent_of_their_mean_size": 44.0}}}, {"quantity": "the barrier, as the rise from the reactants to the highest of them, the top and the products, in eV", "methods_and_checks": ["Plane-wave PAW DFT. rev-vdW-DF2 made the structures and vibrations, from starts that learned potentials proposed, and r²SCAN+rVV10, optB88-vdW and RPBE are single points on those structures. optB88-vdW is close kin to rev-vdW-DF2, so their agreement shows little, and RPBE has no dispersion, so it binds large fragments too weakly. A star marks what is adsorbed. Each fragment is alone in its cell on a clean face, where a film that grows is crowded and rough. Energies are electronic, with no zero-point energy unless they say so. Against 15 barriers of small molecules on Ru, Rh, Ir and NiAl, derived from measurements (three are those of functionals that match molecular beams, one of them RPBE), the mean absolute error was 0.41 eV (46% of the mean size) in rev-vdW-DF2, 0.50 (55%) in r²SCAN+rVV10, 0.35 (39%) in optB88-vdW and 0.16 (18%) in RPBE. On average rev-vdW-DF2 put the 7 from the gas 0.56 eV (77%) too low, the 5 splittings on the surface 0.29 eV (31%) too low and the 3 recombinations 0.28 eV (22%) too high. In rev-vdW-DF2, 29 differences between them of over 0.2 eV (0.87 on average) were 58% off, and 86% had the right sign. So rev-vdW-DF2 missed our pass mark (0.2 eV and 25%, with differences under 50% off and 85% right in sign). RPBE met it. Trends between faces are barely tested. No measured case had a halogen, a precursor or a large ligand, or was on Mo or a silicide. In all 26 whole reactions that were checked against tabulated enthalpies (of metal halides, carbonyls and RuO₄), all four methods put the way from the gaseous precursor to the film too far uphill, by a mean 1.6 to 1.9 eV a molecule (47% to 57% of the mean size). Their spread doesn't show this error, and how it's shared among the steps is unknown."], "members": [{"member": "Mo(110)", "rev-vdW-DF2": 0.26, "r²SCAN+rVV10": 0.2, "optB88-vdW": 0.29, "RPBE": 0.4}, {"member": "Mo(111)", "rev-vdW-DF2": 0.69, "r²SCAN+rVV10": 0.75, "optB88-vdW": 0.78, "RPBE": 0.93}, {"member": "Mo(321)", "rev-vdW-DF2": 0.15, "r²SCAN+rVV10": 0.09, "optB88-vdW": 0.23, "RPBE": 0.46}], "agreement": {"margin": 0.05, "all methods but RPBE": {"on_each_member's_sign": {"agree": 3, "disagree": 0}, "on_each_pair's_order": {"agree": 3, "disagree": 0}}, "all methods": {"on_each_member's_sign": {"agree": 3, "disagree": 0}, "on_each_pair's_order": {"agree": 2, "disagree": 1}}, "r²SCAN+rVV10 against rev-vdW-DF2": {"on_each_member's_sign": {"agree": 3, "disagree": 0}, "on_each_pair's_order": {"agree": 3, "disagree": 0}, "mean_difference": -0.02, "mean_absolute_difference_as_percent_of_the_mean_size": 16.4, "mean_absolute_difference_in_changes_between_members_as_percent_of_their_mean_size": 22.2}, "optB88-vdW against rev-vdW-DF2": {"on_each_member's_sign": {"agree": 3, "disagree": 0}, "on_each_pair's_order": {"agree": 3, "disagree": 0}, "mean_difference": 0.0667, "mean_absolute_difference_as_percent_of_the_mean_size": 18.2, "mean_absolute_difference_in_changes_between_members_as_percent_of_their_mean_size": 11.1}, "RPBE against rev-vdW-DF2": {"on_each_member's_sign": {"agree": 3, "disagree": 0}, "on_each_pair's_order": {"agree": 2, "disagree": 1}, "mean_difference": 0.23, "mean_absolute_difference_as_percent_of_the_mean_size": 62.7, "mean_absolute_difference_in_changes_between_members_as_percent_of_their_mean_size": 31.5}}}]}